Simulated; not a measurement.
{"formula": "AgZn3InS5", "space_group": "P1", "property": "surface energy and band edges", "of": {"face": "(0 0 1)", "terminations": ["S, with AgZnS at 0.18 Å beneath it as cut", "S, with In at 0.15 Å beneath it as cut"]}, "method": {"name": "r²SCAN on a slab", "program": "dft"}, "notes": ["The cut breaks 4.6 Zn–S (2.31 to 2.36 Å), 2.3 Ag–S (2.54 Å) and 2.3 In–S (2.48 Å) bonds per nm², for the two new faces together.", "The slab's two sides differ, so its energy and stress are their means, and any pair of numbers is in the order of the terminations.", "The slab is bare and stoichiometric. A learned potential (PET-OMat) chose its cut.", "The remaining notes are on the crystal's structure and ground state.", "r²SCAN puts Cu's and Ag's filled d levels too high, so such a compound's gap is typically 0.6 to 1.1 eV too narrow, and can close."], "caution": "Some of these results are doubtful; see the notes after them.", "structure": {"cell": {"a": 6.433, "b": 6.788, "c": 10.397, "alpha": 70.84, "beta": 89.95, "gamma": 89.91}, "sites": [["Ag", "1a", 0, 0, 0], ["Ag", "1a", 0.498, 0.5224, 0.6046], ["Zn", "1a", 0.0013, 0.1942, 0.5921], ["Zn", "1a", 0.4951, 0.9396, 0.7926], ["Zn", "1a", 0.4966, 0.3366, 0.0077], ["Zn", "1a", 0.496, 0.1272, 0.4069], ["Zn", "1a", 0.9893, 0.3921, 0.2111], ["Zn", "1a", 0.9945, 0.8012, 0.4052], ["In", "1a", 0.4966, 0.7371, 0.1987], ["In", "1a", 0.9962, 0.603, 0.803], ["S", "1a", 0.3585, 0.8151, 0.3969], ["S", "1a", 0.3602, 0.1768, 0.5982], ["S", "1a", 0.3605, 0.3867, 0.2072], ["S", "1a", 0.3802, 0.6019, 0.8181], ["S", "1a", 0.3932, 0.0177, 0.9891], ["S", "1a", 0.8579, 0.9498, 0.785], ["S", "1a", 0.8591, 0.3456, 0.0143], ["S", "1a", 0.8622, 0.1266, 0.4004], ["S", "1a", 0.8807, 0.7168, 0.2165], ["S", "1a", 0.8926, 0.5239, 0.596]], "relaxed_in": "r²SCAN", "starting_structure": "a calculated one from the Materials Project", "slab": {"atoms": 60, "thickness_A": 29.5, "surface_cell": {"a": 6.43, "b": 6.79, "gamma": 89.9}}}, "values": {"mean_surface_energy_J_per_m2": null, "ionisation_energy_eV": null, "electron_affinity_eV": null}, "ground_state": {"method": "r²SCAN", "program": "dft", "energy_above_hull_meV_per_atom": 15, "magnetic_order": "none"}, "notes_on_the_results": {"notes": ["As cut, the slab has an electric field inside, from a polar cut or from charge that passes between its sides, and it wasn't relaxed. Another termination of this face needn't have one. Such a field tilts a slab's levels, and makes its energy depend on its thickness. So its figures are unreliable, and none is given as a value."], "on_the_method": {"known_error": "None applies, since it gives no value."}}, "run_times": {"this_property": ["The learned potential PET-OMat, first guess at the structure, which DFT may not use (20 atoms): 9 s on 4 vCPUs (Intel Xeon).", "The learned potential PET-OMat, screening and relaxations of candidate slabs, 6 runs (at most 128 atoms): from 60 s (1 face) to 9.8 min (19 faces) on 16 vCPUs, summing to 18 min.", "r²SCAN single point, 27 runs: from 15 s (20 atoms, 36 k-points) to 9.8 min (100 atoms, 36 k-points, cell with vacuum) on 16 vCPUs (AMD EPYC), summing to 66 min.", "r²SCAN single point, 2 runs (20 atoms, 32 k-points): 22 to 39 s each on 4 vCPUs (Intel Xeon 6975P-C).", "r²SCAN single point, 2 runs (180 atoms, 18 k-points, cell with vacuum): 8.4 to 10 min each on 32 vCPUs (AMD EPYC).", "r²SCAN relaxation in a fixed cell, 2 runs (3 k-points, cell with vacuum, 5 steps): 61 s (80 atoms) and 98 s (120 atoms) on 16 vCPUs (AMD EPYC).", "r²SCAN single point with band energies (120 atoms, 8 k-points, bands at 11 k-points, cell with vacuum): 5.3 min on 16 vCPUs (AMD EPYC).", "r²SCAN single point with band energies, 2 runs (20 atoms, bands at 1 k-point): 22 s (18 k-points) and 26 s (24 k-points) on 4 vCPUs (AMD EPYC).", "HSE06 single point (20 atoms, 24 k-points): 32 s on 32 vCPUs (Intel Xeon).", "HSE06 single point (80 atoms, 2 k-points, cell with vacuum): 33 min on 16 vCPUs (AMD EPYC).", "Together these used 44 vCPU-hours.", "These runs were for 11 cuts of its faces together."]}}